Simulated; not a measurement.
{"formula": "MnAu12In3", "space_group": "P4/mmm", "property": "magnetic ground state among collinear orders", "method": {"name": "r²SCAN", "program": "dft", "known_error": "On metals of V to Ni other than oxides and halides in our tests, it told rightly whether a magnet has a net moment or is an antiferromagnet in 82 of 96, made strong magnets' net moments 14% too large on average, and gave moments to 13 of 22 that have no magnetic order. Its competing phases and elements may have used any of our builds. Put on one zero, their energies agreed within 0.13 meV per atom in nine of ten, but about one magnetic run in fifty ended in another state."}, "notes": ["The moments are spins alone, and a site's is that within a sphere whose radius is about 0.4 of its atom's shortest bond.", "The values with spin–orbit coupling rest on a further run, with no atom moved and the spins started along c. All the others leave it out.", "Plain r²SCAN's moments in the antiferromagnetic metals that we tested were about right where the measured ones are large, but 1 to 2 μB too high where those are about 2 μB or less. Plain r²SCAN also gives moments, small or large, to many metals that have no magnetic order."], "caution": "Some of these results are doubtful; see the notes after them.", "structure": {"cell": {"a": 4.155, "c": 16.758}, "sites": [["Mn", "1a", 0, 0, 0], ["Au", "1c", 0.5, 0.5, 0], ["Au", "1d", 0.5, 0.5, 0.5], ["Au", "2h", 0.5, 0.5, 0.2457], ["Au", "4i", 0, 0.5, 0.118], ["Au", "4i", 0, 0.5, 0.3729], ["In", "1b", 0, 0, 0.5], ["In", "2g", 0, 0, 0.2455]], "relaxed_in": "r²SCAN", "starting_structure": "a calculated one from the Alexandria database"}, "values": {"magnetic_order": "antiferromagnetic", "kind_of_order_is_decided_in_this_method": true, "net_moment_μB_per_formula_unit": 0.0, "site_moments_μB": {"Mn": [4.38, -4.38]}, "with_spin_orbit": {"sizes_of_spin_moments_μB": {"Mn": 4.35}}, "without_it_on_the_same_k_points": {"sizes_of_spin_moments_μB": {"Mn": 4.36}}, "list_of_orders": [{"order": "the ground state's order (spins opposed in half of the Mn–Mn pairs at 4.16 Å and all at 16.76 Å)", "energy_meV_per_magnetic_atom": -20}, {"order": "spins opposed in half of the Mn–Mn pairs at 4.16 Å and none at 16.76 Å", "energy_meV_per_magnetic_atom": -15.2}, {"order": "spins opposed in none of the Mn–Mn pairs at 4.16 Å and all at 16.76 Å", "energy_meV_per_magnetic_atom": -4.5}, {"order": "parallel spins", "energy_meV_per_magnetic_atom": 0}, {"order": "spins opposed in all of the Mn–Mn pairs at 4.16 Å and all at 16.76 Å", "energy_meV_per_magnetic_atom": 18.4}]}, "ground_state": {"method": "r²SCAN", "program": "dft", "energy_above_hull_meV_per_atom": 33}, "notes_on_the_results": {"notes": ["By their coarse meshes of k-points, the list's energies can be several meV off.", "Spins are opposed in half of the Mn–Mn pairs at 4.16 Å and in all at 5.88 Å. The spins form alternating (101) layers, 4.0 Å apart.", "This is the lowest state found from six collinear starts. The list's distances and energies, per Mn, are from rougher runs with fewer k-points, on the structure relaxed from parallel spins. With the full k-points, and relaxed only where that promised a gain, this state lies 22 meV per Mn below parallel spins. Relaxing this order promised next to no gain, so its structure is the one to which the parallel start relaxed. The list leaves out further states, from +24 up."]}}